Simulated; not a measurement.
{"formula": "Ba4PbBr10", "space_group": "Immm", "property": "refractive index and optical absorption", "method": {"name": "r²SCAN with spin–orbit coupling, by independent particles, with the shift that would give HSE06's gap without the coupling, and without excitons, local fields or phonons", "program": "dft", "known_error": "In our tests it missed 15 measured gaps of compounds of Tl, Pb or Bi by 0.4 eV on average, mostly too low, and eight refractive indices were 4% too high."}, "notes": ["Each transition is smeared by 0.1 eV, which limits how well an onset is placed.", "In our tests on five halides of Tl or Pb, HSE06's gap with the coupling was 0.4 to 1.0 eV narrower than the measured one.", "The remaining notes are on the crystal's structure and ground state.", "Without spin–orbit coupling, the gap in r²SCAN+rVV10 of a halide of Tl or Pb is typically about 10% too narrow.", "With spin–orbit coupling a gap in r²SCAN+rVV10 is usually too narrow, so it needn't be nearer the real one than the gap without."], "structure": {"cell": {"a": 5.379, "b": 7.602, "c": 26.76}, "sites": [["Ba", "4i", 0, 0, 0.1985], ["Ba", "4i", 0, 0, 0.4024], ["Pb", "2a", 0, 0, 0], ["Br", "4h", 0, 0.2639, 0.5], ["Br", "8l", 0, 0.2457, 0.096], ["Br", "8l", 0, 0.2483, 0.3008]], "relaxed_in": "r²SCAN+rVV10", "starting_structure": "a calculated one, made by putting other elements into a structure from the Materials Project or the Crystallography Open Database and relaxing it with the learned potential PET-OMat"}, "values": {"refractive_index_at_long_wavelengths": 1.9, "electronic_permittivity": 3.61, "refractive_index_at_589_nm": 1.96, "birefringence_at_long_wavelengths": 0.001, "birefringence_at_589_nm": 0.001, "abbe_number": 20, "onset_of_direct_absorption_at_1_per_μm_eV": 3.83, "onset_above_band_gap_eV": 0.01, "onset_of_direct_absorption_at_10_per_μm_eV": 3.96, "direct_absorption_at_589_nm_per_μm": 0, "efficiency_of_an_ideal_solar_cell_0.5_μm_thick_by_direct_absorption_percent": 0.2}, "ground_state": {"method": "r²SCAN+rVV10", "program": "dft", "energy_above_hull_meV_per_atom": 32, "magnetic_order": "none"}, "notes_on_the_results": {"notes": ["Every transition is moved up by 0.53 eV, which without the coupling would make the least direct gap 4.70 eV, as in HSE06. The coupling narrows r²SCAN's least direct gap by 0.88 eV, to 3.29 eV, which the shift makes 3.82 eV. The band gap is taken as 3.82 eV too, since the change in r²SCAN's would leave the one in HSE06 at 3.85 eV, above that direct gap.", "The polarisations' onsets lie close together: their spread, from where one reaches 1 per μm to where all do, is 0.03 eV.", "Up to 11 eV, the mean ε₂, smoothed by 0.1 eV, has peaks of 2.5 at 4.2 eV, 2.6 at 5.7 eV and 5.5 at 7.7 eV.", "Without the coupling, by the same functional and shift, absorption would reach 1 per μm at 4.70 eV, which is 0.12 eV above its band gap of 4.58 eV; the index at 589 nm would be 1.94; the Abbe number would be 24.5; a film's efficiency would be 0.0%."]}, "run_times": {"this_property": ["r²SCAN single point, 2 runs (15 atoms): 8 s (15 k-points) and 14 s (80 k-points) on 4 vCPUs (Intel Xeon).", "r²SCAN single point with band energies (15 atoms, 15 k-points, bands at 38 k-points): 15 s on 16 vCPUs (Intel Xeon).", "r²SCAN single point with band energies (15 atoms, 15 k-points, bands at 25 k-points): 15 s on 4 vCPUs (Intel Xeon).", "HSE06 single point with band energies (15 atoms, 15 k-points, bands at 7 k-points): 32 s on 16 vCPUs (Intel Xeon).", "r²SCAN+SOC single point with band energies (15 atoms, 15 k-points, with a search for the band edges over many further k-points): 22 s on 16 vCPUs (Intel Xeon).", "r²SCAN+SOC single point with independent-particle optics (15 atoms, 25 k-points, 675-point k-mesh for the optics, 350 bands): 15 min on 16 vCPUs (Intel Xeon).", "r²SCAN single point with independent-particle optics (15 atoms, 25 k-points, 675-point k-mesh for the optics, 175 bands): 81 s on 16 vCPUs (Intel Xeon).", "r²SCAN single point with independent-particle optics (15 atoms, 36 k-points, 18-point k-mesh for the optics, 175 bands, k·p interpolation between the k-points): 82 s on 4 vCPUs (Intel Xeon).", "Together these used 4.7 vCPU-hours."]}}